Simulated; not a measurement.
{"formula": "TlPbCuBr4", "space_group": "P2_1/m", "property": "Bader charges", "method": {"name": "r²SCAN+rVV10, with Bader's analysis of the density", "program": "our DFT code", "known_error": "In our tests on over 100 crystals, our DFT code's and VASP's mean charges of an element differed by 0.01 e in the median, and by about 0.3 e at most, in perchlorates, where our DFT code's match a calculation with all the electrons."}, "notes": ["A Bader charge is not an oxidation state: in a salt it's usually smaller, and in an alloy it also counts how the atoms share the space.", "Our own script averages the atoms' charges, and gives any maximum of the density on a bond between two like atoms of a non-metal or metalloid to those atoms.", "The values leave out spin–orbit coupling.", "The remaining notes are on the crystal's structure and ground state.", "r²SCAN binds monovalent Cu in halides too weakly against divalent Cu and the metal, by 0.3 to 0.5 eV for each Cu atom in our tests against measurement. So it makes the real CuCl, CuBr and CuI unstable, and halides with less Cu too stable.", "r²SCAN+rVV10 puts Cu's and Ag's filled d levels too high, so such a compound's gap is typically 1 to 2 eV too narrow, and can close.", "With spin–orbit coupling a gap in r²SCAN+rVV10 is usually too narrow, so it needn't be nearer the real one than the gap without."], "structure": {"cell": {"a": 6.671, "b": 7.308, "c": 8.998, "beta": 110.11}, "sites": [["Tl", "2e", 0.2337, 0.25, 0.0577], ["Pb", "2e", 0.2322, 0.25, 0.5607], ["Cu", "2e", 0.7871, 0.25, 0.6936], ["Br", "2e", 0.5707, 0.25, 0.4124], ["Br", "2e", 0.5944, 0.25, 0.876], ["Br", "4f", 0.0249, 0.5122, 0.7329]], "relaxed_in": "r²SCAN+rVV10", "starting_structure": "a calculated one from the Alexandria database"}, "values": {"mean_charges_e": {"Tl": 0.72, "Pb": 1.22, "Cu": 0.5, "Br": -0.61}, "mean_basin_volumes_Å3": {"Tl": 31.5, "Pb": 24.6, "Cu": 14.3, "Br": 33.9}}, "ground_state": {"method": "r²SCAN+rVV10", "program": "our DFT code", "energy_above_hull_meV_per_atom": 33, "magnetic_order": "none"}, "run_times": {"this_property": ["Our DFT code, r²SCAN+rVV10 single point with Bader charges (14 atoms, 96 k-points): 31 s on 16 vCPUs (Intel Xeon)."]}}